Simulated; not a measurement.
{"formula": "Tb2Tl", "space_group": "Pmmn", "property": "relaxed structure and formation energy", "method": {"name": "r²SCAN", "program": "our DFT code", "known_error": "On compounds of trivalent lanthanides with 4f in the core in our tests, it missed measured volumes by 1.5% and five formation enthalpies by 0.1 eV per atom on average. Its competing phases and elements may have used one too. Put on one zero, their energies agreed within 0.13 meV per atom in nine of ten, but about one magnetic run in fifty ended in another state."}, "notes": ["A learned potential took the relaxation's first steps, and DFT finished it. No distortion of lower symmetry was looked for, except any that an order of spins or orbitals brings, so the crystal may be unstable against one.", "The values with spin–orbit coupling rest on a further run, with no atom moved and the spins started along c. All the others leave it out. In our tests on six compounds, our DFT code and VASP differed by 0.01 eV per atom on average in the coupling's effect on the formation energy. The coupling's change in the states at the Fermi level is from a coarse mesh of k-points, which in our tests left it up to 0.06 per eV per atom off.", "The hull is built from a list of measured and predicted phases of these elements, in the same method. Most of those were relaxed by a learned potential and then loosely by DFT, which in a few left the potential's cell as it was.", "The states at the Fermi level are averaged over about 0.1 eV.", "A label such as Tb1 counts that element's sites, in the structure's order.", "Tb is calculated as trivalent, with its 4f electrons held in the core, so their moment and levels are left out. Its PAW file is pslibrary's, regenerated with an added f projector that was set by agreement with VASP.", "Its values with spin–orbit coupling are our DFT code's without it, plus the changes that VASP finds in r²SCAN, since our DFT code can't add it with our PAW files that hold 4f electrons in the core."], "caution": "Some of these results are doubtful; see the notes after them.", "values": {"formation_energy_eV_per_atom": -0.391, "energy_above_hull_meV_per_atom": 15, "band_gap_eV": 0.0, "states_at_fermi_level_per_eV_per_atom": 0.45, "unenhanced_sommerfeld_coefficient_mJ_per_K2_per_mol_of_atoms": 1.07, "density_g_per_cm3": 10.25, "volume_Å3_per_atom": 28.21, "magnetic_order_without_4f_moments": "ferromagnetic", "kind_of_order_is_decided_in_this_method": false, "net_moment_without_4f_moments_μB_per_formula_unit": 0.9, "formation_energy_with_spin_orbit_eV_per_atom": -0.419, "band_gap_with_spin_orbit_eV": 0.0, "states_at_fermi_level_with_spin_orbit_per_eV_per_atom": 0.48, "dimensions_of_bonding": 3, "is_polar": false, "nearest_neighbours_Å": {"Tb–Tl": 3.06, "Tb–Tb": 3.19}, "neighbours": {"Tb1": "5 Tl (2 at 3.07, 1 at 3.14 and 2 at 3.36 Å) and 6 Tb (4 at 3.56 and 2 at 3.59 Å)", "Tb2": "5 Tl (1 at 3.06, 2 at 3.17 and 2 at 3.36 Å) and 6 Tb (2 at 3.49 and 4 at 3.52 Å)", "Tb3": "8 Tb at 3.19 to 3.59 Å and 6 Tl at 3.47 to 3.65 Å", "Tl1": "11 Tb at 3.14 to 3.50 Å", "Tl2": "11 Tb at 3.06 to 3.65 Å"}, "lowest_mixture_of_other_formulas": [{"formula": "Tb3Tl2", "space_group": "I4/mcm", "share_of_atoms": 0.833, "formation_energy_eV_per_atom": -0.487, "structure_is_by_analogy": true}, {"formula": "Tb", "share_of_atoms": 0.167}], "energy_above_that_mixture_meV_per_atom": 15}, "measured": ["Measured at an unlisted temperature, in space group P6_3/mmc: a = 5.362 Å and c = 6.663 Å (Saccone et al., Journal of the Less-Common Metals 136, 249, 1988; COD 1540876). The relaxed volume is 2.0% larger. The relaxed crystal is less symmetric than the measured one: its cell's shape differs by strains of up to 0.7%, and its atoms are displaced by up to 0.12 Å. The measured crystal has half as many atoms in its primitive cell.", "Measured on Tb2Tl (P63/mmc): volume 27.65 Å³/atom (diffraction).", "Measured on Tb2Tl (P63/mmc): volume 27.81 Å³/atom (diffraction)."], "structure": {"origin_choice": 2, "cell": {"a": 5.42, "b": 6.728, "c": 9.284}, "sites": [["Tb", "2a", 0.25, 0.25, 0.0774], ["Tb", "2b", 0.25, 0.75, 0.4073], ["Tb", "4e", 0.25, 0.5132, 0.7415], ["Tl", "2a", 0.25, 0.25, 0.416], ["Tl", "2b", 0.25, 0.75, 0.078]], "relaxed_in": "r²SCAN", "before_relaxation": {"source": "a measured one from the Crystallography Open Database", "space_group": "P6_3/mmc", "cell": {"a": 5.362, "c": 6.663}, "sites": [["Tb", "2a", 0, 0, 0], ["Tb", "2c", "1/3", "2/3", 0.25], ["Tl", "2d", "1/3", "2/3", 0.75]]}}, "notes_on_the_results": {"notes": ["Its only moments lie outside the 4f shells of Tb. The real crystal's order would be set by the 4f moments, which are left out.", "The crystal's relaxation began in space group P6_3/mmc with 6 atoms in the primitive cell, and didn't keep that symmetry.", "The formation energy is relative to hcp Tb (with weak ferromagnetic 5d moments in r²SCAN; another order or stacking of that metal may lie slightly lower) and hcp Tl.", "Another structure of this formula, a measured one (COD 1540876) in space group P6_3/mmc, lies 6 meV per atom above the crystal.", "Formation energies here have false steps from one lanthanide to the next. The energy above the hull mostly cancels these steps. These calculations overstate the lanthanides' contraction. In our r²SCAN tests against measured cells, insulators' volumes were typically 2% too large with Pr or Nd and 1 to 2% too small with Dy to Tm, against 0.5% too large with Y, La or Lu.", "The magnetic order is undecided, since the lowest states are too close to rank with confidence. DFT often gives a metal weak moments, outside its 4f shells, that the real one lacks, so this one's may not be real.", "Its lanthanide's own metal may have a lower magnetic order or stacking than we have counted, which could raise the energy above the hull slightly."]}, "run_times": {"relaxation_and_ground_state": ["Our DFT code, r²SCAN single point, 7 runs (6 atoms): from 9 s (384 k-points, light settings) to 52 s (1,152 k-points, spin-polarised) on 4 vCPUs (AMD EPYC), summing to 2.9 min.", "Our DFT code, r²SCAN single point, 8 runs (spin-polarised): from 12 s (12 atoms, 192 k-points, light settings) to 77 s (24 atoms, 288 k-points) on 16 vCPUs (AMD EPYC), summing to 4.5 min.", "Our DFT code, r²SCAN relaxation, 3 runs (spin-polarised): from 10 s (6 atoms, 294 k-points, 5 steps) to 2.4 min (24 atoms, 60 k-points, 9 steps) on 16 vCPUs (AMD EPYC), summing to 4.7 min.", "Our DFT code, r²SCAN single point, 2 runs (6 atoms, 384 k-points, spin-polarised, light settings): 31 to 80 s each on 4 vCPUs (AMD EPYC).", "Our DFT code, r²SCAN single point with band energies (12 atoms, 280 k-points, bands at 150 k-points, spin-polarised): 43 s on 16 vCPUs (AMD EPYC)."]}}